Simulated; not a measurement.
{"formula": "CaAgF6", "space_group": "P-1", "property": "band gap and magnetic moments under pressure", "method": {"name": "r²SCAN, from cells of slightly less and more volume with the shape and atoms relaxed, at 0 K", "program": "dft", "known_error": "In our tests of r²SCAN on nine mostly stiff crystals without moments, the gap's dE/d ln V was on average 1.0 eV from the measured one and its dE/dP 7 meV per GPa, though a soft crystal's error per GPa can be many times that, and those tests say nothing of a magnet's slopes."}, "notes": ["The remaining notes are on the crystal's structure and ground state.", "r²SCAN can choose the wrong magnetic order, or give one to a crystal that really has none."], "caution": "Some of these results are doubtful; see the notes after them.", "structure": {"cell": {"a": 4.275, "b": 5.257, "c": 5.612, "alpha": 73.69, "beta": 66.84, "gamma": 78.31}, "sites": [["Ag", "1a", 0, 0, 0], ["Ca", "1h", 0.5, 0.5, 0.5], ["F", "2i", 0.0388, 0.7074, 0.3412], ["F", "2i", 0.3391, 0.8194, 0.7379], ["F", "2i", 0.3134, 0.2411, 0.9462]], "relaxed_in": "r²SCAN", "starting_structure": "a calculated one from the Alexandria database"}, "values": {"gap_slope_with_pressure_meV_per_GPa": 8.9, "gap_slope_with_log_volume_eV": -0.36, "least_direct_gap_slope_with_log_volume_eV": -0.42, "log_moment_slope_with_log_volume": 0.01, "hydrostatic_bulk_modulus_GPa": 41.0}, "ground_state": {"method": "r²SCAN", "program": "dft", "energy_above_hull_meV_per_atom": 37, "band_gap_eV": 0.9, "magnetic_order": "antiferromagnetic"}, "notes_on_the_results": {"notes": ["With 2% less and more volume (steps of 0.02 in ln V), and the shape and atoms relaxed, in the same magnetic order, the pressure changes by +0.82 and −0.82 GPa, which is a bulk modulus of 41.0 GPa. Each 1% of volume changes a by 0.41%, b by 0.65% and c by 0.18%, and the angles too.", "The r²SCAN gap changes by +9 meV when squeezed and by −6 meV when stretched, so dE/d ln V is −0.36 eV and dE/dP is 8.9 meV per GPa.", "The least direct gap changes by +6 meV when squeezed and by −11 meV when stretched, so its dE/d ln V is −0.42 eV and its dE/dP is 10.2 meV per GPa. The two sides differ, so that slope is rough.", "The integral of the spin density's size, which is 0.12 μB per atom, changes by +0.09% when squeezed and by +0.11% when stretched, so d ln m/d ln V is 0.01.", "A slope of under 1 eV in the volume is within the method's error, so even its sign is unsure.", "The remaining notes are on the crystal's structure and ground state.", "Without a U, the gap in r²SCAN of a compound with moments on an open d shell can be several times too narrow."]}, "run_times": {"this_property": ["r²SCAN relaxation in a fixed cell, 11 runs (16 atoms, 180 k-points, spin-polarised): from 15 s (2 steps) to 2.0 min (5 steps) on 16 vCPUs, summing to 6.8 min.", "r²SCAN single point with band energies, 3 runs (16 atoms, 180 k-points, bands at 79 k-points, spin-polarised): 30 to 45 s each on 16 vCPUs (Intel Xeon), summing to 1.8 min.", "Together these used 2.3 vCPU-hours."]}}